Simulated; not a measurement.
{"formula": "Sr2Pt2Sb", "space_group": "Immm", "property": "optical response and colour of a metal", "method": {"name": "r²SCAN+rVV10", "program": "dft", "known_error": "In our tests on 21 metals, its reflectance near 633 nm missed the measured one by 4 percentage points in the median, but by 19 to 28 in copper, TiN and AuAl₂, and in an earlier test by 38 in VN."}, "notes": ["The spectrum is that of independent particles, without local fields or spin–orbit coupling. The free electrons' damping isn't calculated, but taken as 0.1 eV. The transitions between bands are smeared by 0.1 eV, and their lifetimes, which would smooth peaks and dips, are left out.", "A reflectance is a flat surface's at normal incidence, and the colour is that of its mirror reflection in daylight. They and ε are means over polarisations. The film is free-standing and has that mean ε, and the sunlight is AM1.5G. The sphere is far smaller than the wavelength, and a value for a range is a mean over photon energy.", "The lowest plasmon is taken as the first energy at which ε₁ rises through zero with an ε₂ under 2, or under 5 if that zero is sharp. The strongest peak of energy loss can lie far higher. Over 8 eV ε₁ often grazes zero, so the plasmon can be many eV wide, and another zero could have counted. Its energy hasn't been tested against measurement."], "caution": "Some of these results are doubtful; see the notes after them.", "values": {"unscreened_plasma_energy_of_free_electrons_eV": 3.58, "least_unscreened_plasma_energy_over_polarisations_eV": 0.84, "polarisation_of_plasmon_and_onset": "along a", "lowest_plasmon_eV": 11.43, "interband_onset_eV": null, "reflectance_percent": {"450 nm": 42, "550 nm": 52, "633 nm": 51, "650 nm": 51}, "permittivity_at_633_nm": {"ε1": 3.6, "ε2": 17}, "interband_ε2": {"0.5 eV": 25, "0.75 eV": 11, "1 eV": 9.2, "1.25 eV": 13, "1.5 eV": 13, "2 eV": 16, "3 eV": 9.2, "5 eV": 7.1}, "colour_CIELAB": {"L*": 76, "a*": -1, "b*": 8, "C*": 8}, "sunlight_absorbed_by_an_opaque_piece_percent": 50, "daylight_through_a_10_nm_film_percent": 29, "width_of_hyperbolic_range_eV": 1.14, "absorption_of_a_small_sphere_in_water_um2_per_um3": {"400 to 700 nm": 18, "700 to 1350 nm": 4.9}, "mean_interband_ε2_from_800_to_2500_nm": 13}, "structure": {"cell": {"a": 4.611, "b": 5.779, "c": 9.182}, "sites": [["Sr", "4i", 0, 0, 0.3002], ["Pt", "4g", 0, 0.2663, 0], ["Sb", "2b", 0, 0.5, 0.5]], "relaxed_in": "r²SCAN+rVV10", "starting_structure": "a calculated one from the Alexandria database"}, "ground_state": {"method": "r²SCAN+rVV10", "program": "dft", "energy_above_hull_meV_per_atom": 41, "magnetic_order": "none"}, "notes_on_the_results": {"notes": ["The free electrons' plasma energy is 3.58 eV (6.0 along a, 1.5 along b and 0.8 along c). The plasmon is given for light polarised along a, where the crystal conducts best. That polarisation's ε₁ first rises through zero at 1.62 eV, but with an ε₂ of 11 that is too damped to count as a plasmon. The lowest zero that is sharp, or has little loss, is the plasmon at 11.43 eV.", "Up to 8 eV, the mean ε₂ of the transitions between bands has local peaks of 25 at 0.5 eV, 19 at 1.8 eV and 8.7 at 4.4 eV. For light polarised along a, the ε₂ of the transitions between bands is already over 1 at 0.3 eV, the lowest energy that is looked at, so no onset is given. A clear window, in which it stays under 1 just above the plasmon, is looked for only where the plasmon lies under 5 eV.", "At 633 nm, by axis, ε is −6.1 + 17i along a, 14 + 17i along b and 2.8 + 16i along c. Depending on the polarisation, it reflects 59% along a, 46% along b and 47% along c, a contrast of 13 points.", "Between 0.5 and 5 eV, a small sphere of it in water absorbs with its most prominent peak at 1.52 eV, where its cross-section for each volume is 9.5 μm² per μm³ and ε is −4.0 + 8.2i for the polarisation that absorbs most. By 5 eV that cross-section has risen further, to 65. The sphere's plasmon needs ε₁ near −3.5 and a small ε₂.", "From 0.3 eV, the lowest energy that is looked at, to 1.44 eV the crystal is hyperbolic: ε₁ is negative for one polarisation and positive for another, and in both larger in size than ε₂. The loss matters least at 0.88 eV, where ε is −46 + 19i along a, 25 + 11i along b and 15 + 1.4i along c. Its upper end is set by the negative ε₁, and just beyond it ε is −7.8 + 8.1i along a.", "Its free electrons move almost only along one direction. Such a metal often opens a gap by a Peierls distortion, which needs a larger cell or less symmetry than the relaxation allows."]}, "run_times": {"this_property": ["r²SCAN+rVV10 single point with independent-particle optics (5 atoms, 576 k-points, 288-point k-mesh for the optics, 91 bands, k·p interpolation between the k-points): 77 s on 4 vCPUs (AMD EPYC)."]}}